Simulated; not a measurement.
{"formula": "CePaN2Te", "space_group": "I4mm", "property": "band gap", "method": {"name": "HSE06, without phonons or spin–orbit coupling", "program": "dft", "known_error": "We have no test on such magnets, and in our tests on 44 magnetic insulators of 3d metals HSE06 missed the measured gap by 0.7 eV on average."}, "notes": ["The least direct gap is taken within one spin.", "Spin–orbit coupling, which is left out, splits the 5f bands of protactinium, and may change this gap markedly.", "HSE06 with spin–orbit coupling isn't set up here for magnets.", "Coordinates of k are in the reciprocal axes of the conventional cell.", "The remaining notes are on the crystal's structure and ground state.", "Few compounds of Pa have been made, so a missing competing phase is likelier than usual.", "r²SCAN leaves the 4f electron of trivalent Ce at the Fermi level, which can make an insulator a metal. A partly filled 4f shell has several states in r²SCAN, and a calculation can end in one that is up to 0.1 eV per atom above the lowest.", "The ground state's two gaps alone don't show whether spin–orbit coupling has inverted the bands.", "r²SCAN can choose the wrong magnetic order, or give one to a crystal that really has none."], "caution": "The crystal's structure or ground state is in some doubt; see the notes after the results.", "values": {"band_gap_eV": 1.63, "gap_type": "indirect", "valence_top_at": "Γ", "conduction_bottom_at": "zone-boundary point k = (0, 0, 1)", "least_direct_gap_eV": 1.75, "least_direct_gap_at": "Γ", "band_gap_with_spin_orbit_eV": null, "sizes_of_the_largest_moments_within_atomic_spheres_μB": {"Ce": 0.92}}, "structure": {"cell": {"a": 4.001, "c": 12.88}, "sites": [["Ce", "2a", 0, 0, 0], ["Pa", "2a", 0, 0, 0.3235], ["N", "4b", 0, 0.5, 0.3971], ["Te", "2a", 0, 0, 0.6619]], "relaxed_in": "r²SCAN", "starting_structure": "a calculated one from the Alexandria database"}, "ground_state": {"method": "r²SCAN", "program": "dft", "energy_above_hull_meV_per_atom": 0, "band_gap_eV": 0.11, "band_gap_with_spin_orbit_eV": 0.08, "magnetic_order": "ferromagnetic", "kind_of_order_is_decided_in_this_method": false}, "notes_on_the_results": {"notes": ["Both edges belong to the majority spin.", "The remaining notes are on the crystal's structure and ground state.", "The magnetic order is undecided, since an order that lay near or below parallel spins in rougher runs has no final run on this structure.", "A distortion to a lower symmetry strains the crystal by up to 0.4% and shifts atoms by up to 0.01 Å, which is averaged out in the structure that is given."]}, "run_times": {"this_property": ["HSE06 single point with band energies, with its SCF unconverged, 2 runs (5 atoms, 64 k-points, spin-polarised): 23 s (bands at 5 k-points) and 29 s (bands at 9 k-points) on 16 vCPUs (AMD EPYC).", "HSE06 single point with band energies, 2 runs (5 atoms, 64 k-points, spin-polarised): 7.7 min (bands at 5 k-points) and 9.6 min (bands at 9 k-points) on 16 vCPUs (Intel Xeon).", "Together these used 4.8 vCPU-hours."]}}